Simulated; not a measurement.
{"formula": "C2H5FeN2O3S", "space_group": "C2/c", "property": "effective masses", "method": {"name": "r²SCAN+rVV10 without spin–orbit coupling or phonons, as the bare bands' conductivity masses, averaged over each edge's carriers at 300 K", "program": "The DFT code and BoltzTraP2 26.3.1"}, "notes": ["A carrier's mass is the harmonic mean over directions.", "The distance to the next band is the least at one k-point, among the states within 0.1 eV of the edge.", "The moments are held in their order, which a real crystal may have lost at 300 K. Another order, even of nearly the same energy, can halve or double a heavy mass.", "Values are capped at 50 mₑ. A heavier mass is only rough, and the interpolation's noise can make it far too light.", "Coordinates of k are in the reciprocal axes of the conventional cell.", "The remaining notes are on the crystal's structure and ground state.", "Without a U, the gap in r²SCAN+rVV10 of a compound with moments on an open d shell can be several times too narrow.", "r²SCAN+rVV10 can choose the wrong magnetic order, or give one to a crystal that really has none."], "caution": "Some of these results are doubtful; see the notes after them.", "values": {"electron_mass_mₑ": 22, "electron_masses_by_direction_mₑ": {"along c": 11, "along b": 22, "normal to the bc plane": "over 50"}, "electron_density_of_states_mass_mₑ": 13, "effective_density_of_conduction_states_at_300_K_per_cm3": 1.1e+21, "conduction_bottom_at": "zone-boundary point k = (1, 0, 0)", "distance_to_the_next_conduction_band_of_its_spin_eV": 0.0, "hole_mass_mₑ": 4.6, "hole_masses_by_direction_mₑ": {"along b": 1.7, "at 6° from a": 20, "at 6° from the normal to the ab plane": 34}, "hole_density_of_states_mass_mₑ": 6.2, "effective_density_of_valence_states_at_300_K_per_cm3": 3.9e+20, "valence_top_at": "zone-boundary point k = (0.5, 0.5, 0)", "distance_to_the_next_valence_band_of_its_spin_eV": 0.0}, "structure": {"cell": {"a": 16.413, "b": 4.968, "c": 14.618, "beta": 95.9}, "sites": [["Fe", "8f", 0.0639, 0.0095, 0.0641], ["C", "8f", 0.1108, 0.1342, 0.8517], ["C", "8f", 0.189, 0.2998, 0.8586], ["O", "8f", 0.0789, 0.3686, 0.2122], ["O", "8f", 0.201, 0.3265, 0.5713], ["O", "8f", 0.2343, 0.2347, 0.7839], ["N", "8f", 0.0661, 0.2258, 0.1492], ["N", "8f", 0.1418, 0.1961, 0.5603], ["H", "8f", 0.0766, 0.1664, 0.7845], ["H", "8f", 0.123, 0.0801, 0.3613], ["H", "8f", 0.1738, 0.514, 0.8566], ["H", "8f", 0.2259, 0.2595, 0.9239], ["H", "8f", 0.2464, 0.4035, 0.7532], ["S", "8f", 0.0455, 0.2543, 0.9369]], "relaxed_in": "r²SCAN+rVV10", "starting_structure": "a measured one from the Crystallography Open Database"}, "ground_state": {"method": "r²SCAN+rVV10", "program": "dft", "energy_above_hull_meV_per_atom": 457, "magnetic_order": "antiferromagnetic"}, "notes_on_the_results": {"notes": ["Electrons, whose edge lies at the zone-boundary point k = (1, 0, 0): 10.9 mₑ along c, 22.4 along b and over 1000 normal to the bc plane, with a harmonic mean of 21.8. Their density-of-states mass, with all bands and valleys, is 12.8 mₑ. At the edge's own wavevector, the next band of its spin lies 0.06 eV higher. Among the states within 0.1 eV of the edge, that vertical distance falls to zero.", "The gap of these bands, 1.76 eV, is well under HSE06's, 3.19, but HSE06 can overstate the gaps of such compounds, so either may be the nearer.", "The remaining notes are on the crystal's structure and ground state.", "Its volume ends 6% smaller than in the measured structure from which it began. The calculation leaves out thermal and zero-point expansion."], "on_the_method": {"known_error": "We have no test on magnets or on crystals of molecules or on bands as narrow as its electrons' and holes', whose masses depend strongly on the functional, and whose real carriers often hop as small polarons."}}, "run_times": {"this_property": ["r²SCAN+rVV10 single point with band energies, 5 runs (56 atoms, 80 k-points, spin-polarised): from 2.5 min (bands at 34 k-points) to 12 min (bands at 320 k-points) on 16 vCPUs (Intel Xeon), summing to 35 min.", "BoltzTraP2, band interpolation and Boltzmann transport (56 atoms, 14 bands, 296 irreducible k-points): 4 s on 4 vCPUs (Intel Xeon).", "Together these used 9.4 vCPU-hours."]}}